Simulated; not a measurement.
{"formula": "Ga2AlTe3", "space_group": "C2/m", "property": "lattice thermal conductivity", "of": {"temperature_K": 600}, "method": {"name": "the phonons' Boltzmann equation with three-phonon, four-phonon and isotope scattering, and wave-like tunnelling between branches, on forces from r²SCAN+rVV10", "program": "The DFT code, phono3py 4.13 and FourPhonon 1.3, with our own scripts for the force constants", "known_error": "In our test of r²SCAN+rVV10 near 300 K on 14 crystals of layers or chains, and none of molecules, it was typically a factor of 1.4 from the measured value, and mostly too high."}, "notes": ["Ga and Al are ordered here on sites with like surroundings, over which a real sample may mix them at random. The conductivity is the ordered model's. Scattering by disorder is left out, so the disordered alloy's may be several times lower, above all where it mixes unlike masses.", "The conductivity is a mean over directions, for the perfect lattice as it is at 0 K, whether or not that survives to this temperature.", "The force constants were fitted to the forces in 118 randomly displaced supercells, with Born charges found by perturbation theory with r²SCAN.", "Across weak bonds the value is the least sure: in three layered crystals, other random supercells moved it by 11 to 24%, and the ratio of the best direction to the worst by up to 37%.", "The strongest bonds set the cubic forces' share, which says little of a loosely held atom.", "The carriers' medians are weighted by the heat that each mode carries, and that of the free path needn't be the product of the other two. These medians follow whichever modes still carry the heat, so more scattering can raise them.", "The carriers' speed along a direction is only its part that way, and the figures that name no direction are of the mean.", "Branches are counted from the lowest at each wavevector.", "The phonons' mesh has 714 wavevectors, and a listed mode's share of the heat is that of all its equivalent wavevectors together. The modes nearest Γ also stand for the longer waves that the mesh misses, so their shares, and those of the lowest frequencies, depend on the mesh. The four-phonon rates are sampled at random, so the lifetime and share of a mode that is scattered mostly that way can be far off.", "Tunnelling between branches is in the conductivity, and is left out of the shares of the heat and of the medians.", "An element's sites are numbered in the order in which the structure lists them.", "Wavevectors q are in the reciprocal axes of the conventional cell.", "The values leave out spin–orbit coupling.", "The remaining notes are on the crystal's structure and ground state.", "The gap in r²SCAN+rVV10 is typically 20 to 30% too narrow, by our tests."], "values": {"conductivity_W_per_m_K": 2.5, "conductivity_by_axis_W_per_m_K": {"a": 0.95, "b": 4.8, "c": 1.2}, "principal_conductivities_W_per_m_K": [0.48, 2.2, 4.8], "isotopically_pure_conductivity_W_per_m_K": 2.5, "conductivity_in_100_nm_grains_W_per_m_K": 1.7, "conductivity_by_axis_within_one_100_nm_grain_W_per_m_K": {"a": 0.62, "b": 3.4, "c": 0.83}, "frequency_below_which_heat_is_carried_in_100_nm_grains_cm-1": {"50%": 42, "90%": 82}, "percent_of_heat_by_the_lowest_three_branches_in_100_nm_grains": 52, "lattice_thermal_diffusivity_mm2_per_s": 1.9, "isochoric_heat_capacity_MJ_per_m3_K": 1.32, "heat_carriers": {"median_free_path_nm": 29, "median_speed_km_per_s": 1.6, "median_lifetime_ps": 17, "percent_of_heat_capacity_that_carries_half_the_heat": 1.9}, "heat_carriers_along_the_best_direction": {"median_speed_km_per_s": 1.4, "median_lifetime_ps": 14, "percent_of_heat_capacity_that_carries_half_the_heat": 1.8}, "heat_carriers_along_the_worst_direction": {"median_speed_km_per_s": 0.68, "median_lifetime_ps": 25, "percent_of_heat_capacity_that_carries_half_the_heat": 0.39}, "frequency_below_which_heat_is_carried_cm-1": {"50%": 35, "90%": 77}, "percent_of_heat_by_frequency_cm-1": {"0 to 10": 4, "10 to 20": 19, "20 to 30": 21, "30 to 40": 15, "40 to 50": 14, "50 to 60": 7, "60 to 70": 6, "70 to 80": 5, "80 to 90": 4, "over 90": 5}, "percent_of_heat_by_branch": {"1": 15, "2": 25, "3": 24, "4": 7, "5": 6, "6": 3, "7 to 36": 20}, "modes_that_carry_the_most_heat": [{"branch": 3, "at": "q = (0, 1/17, 1/7)", "equivalent_wavevectors": 4, "frequency_cm-1": 22, "speed_km_per_s": 3.4, "lifetime_ps": 78, "percent_of_heat": 3.7}, {"branch": 3, "at": "q = (0, 1/17, 0)", "equivalent_wavevectors": 2, "frequency_cm-1": 18, "speed_km_per_s": 3.7, "lifetime_ps": 100, "percent_of_heat": 3.3}, {"branch": 2, "at": "q = (0, 0, 1/7)", "equivalent_wavevectors": 2, "frequency_cm-1": 7, "speed_km_per_s": 1.9, "lifetime_ps": 350, "percent_of_heat": 2.8}, {"branch": 2, "at": "q = (1/3, 1/17, 0)", "equivalent_wavevectors": 4, "frequency_cm-1": 15, "speed_km_per_s": 1.9, "lifetime_ps": 100, "percent_of_heat": 1.8}, {"branch": 3, "at": "q = (0, 0, 1/7)", "equivalent_wavevectors": 2, "frequency_cm-1": 16, "speed_km_per_s": 3.4, "lifetime_ps": 67, "percent_of_heat": 1.7}, {"branch": 3, "at": "q = (1/3, 1/17, −1/7)", "equivalent_wavevectors": 4, "frequency_cm-1": 22, "speed_km_per_s": 3.2, "lifetime_ps": 30, "percent_of_heat": 1.4}, {"branch": 3, "at": "q = (1/3, 0, 0)", "equivalent_wavevectors": 2, "frequency_cm-1": 18, "speed_km_per_s": 2.8, "lifetime_ps": 61, "percent_of_heat": 1.4}, {"branch": 3, "at": "q = (1/3, 1/17, 0)", "equivalent_wavevectors": 4, "frequency_cm-1": 26, "speed_km_per_s": 3.2, "lifetime_ps": 25, "percent_of_heat": 1.2}], "heat_capacity_weighted_anharmonic_linewidth_percent_of_frequency": 2.3, "cubic_forces_at_classical_thermal_displacements_percent_of_harmonic": 26, "four_phonon_percent_of_heat_carrying_phonons_scattering": 15, "tunnelling_percent_of_conductivity": 3}, "structure": {"cell": {"a": 17.776, "b": 4.091, "c": 10.638, "beta": 106.62}, "sites": [["Ga", "4i", 0.0625, 0, 0.0847], ["Ga", "4i", 0.3576, 0, 0.5861], ["Al", "4i", 0.2568, 0, 0.7044], ["Te", "4i", 0.0433, 0, 0.3246], ["Te", "4i", 0.342, 0, 0.3282], ["Te", "4i", 0.3471, 0, 0.9498]], "relaxed_in": "r²SCAN+rVV10", "starting_structure": "a calculated one, made by putting other elements into a structure from the Materials Project or the Crystallography Open Database and relaxing it with the learned potential PET-OMat"}, "ground_state": {"method": "r²SCAN+rVV10", "program": "dft", "energy_above_hull_meV_per_atom": 0, "magnetic_order": "none"}, "notes_on_the_results": {"notes": ["The direction of the lowest principal value lies 32° from a.", "The conductivity would be 22% higher without four-phonon scattering, and 9% lower in the relaxation-time approximation.", "Our own correction for the longest sound waves, which phono3py's mesh samples poorly, gives 9% of the conductivity.", "The grains' walls are taken to scatter every phonon. The conductivity in grains includes 0.07 W/(m K) of tunnelling, which was calculated again with the walls' scattering added to the modes' widths. The values by axis within one grain include tunnelling.", "By the fitted force constants, the lowest optical mode at Γ is 42 cm⁻¹, moving the atoms mostly along a, with 73% of its kinetic energy on Te (36% on Te1 and 22% on Te2) and 22% on Ga (15% on Ga2); and the lowest mode of the waves that double the cell, at q = (0, 0, 1/2), is 9 cm⁻¹, with 73% of its kinetic energy on Te (38% on Te3 and 21% on Te1) and 25% on Ga (22% on Ga1). Under 40 cm⁻¹ the fit can be off by tens of cm⁻¹, and can hide a weak instability. A mode can be low because its atoms are heavy, so these shares needn't show which atom is held most loosely.", "A separate calculation of its harmonic spectrum, by frozen waves, found no imaginary mode at its own wavevectors."]}, "run_times": {"this_property": ["Drawing of randomly displaced supercells: 1 s on 4 vCPUs (AMD EPYC).", "r²SCAN+rVV10 single point, 122 runs: from 10 s (48 atoms, 4 k-points) to 50 s (60 atoms, 18 k-points) on 16 vCPUs (AMD EPYC), summing to 33 min.", "r²SCAN DFPT permittivity and Born charges with their ground state (12 atoms, 60 k-points, further k-points of its own for the field's response): 7.9 min on 4 vCPUs (Intel Xeon Platinum 8124M).", "phono3py and FourPhonon, phonon Boltzmann transport with three-phonon scattering and randomly sampled four-phonon processes, after a fit of force constants to given forces (12 atoms, 714 three-phonon q-points): 6.7 min on 16 vCPUs (AMD EPYC).", "Together these used 11 vCPU-hours."]}}